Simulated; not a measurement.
{"formula": "TaTe4I", "space_group": "P-1", "property": "point defect", "of": {"defect": "interstitial H"}, "method": {"name": "r²SCAN+rVV10 supercell at one k-point, searched from several starting structures in PBEsol, corrected for its size, and set against HSE06's band edges", "program": "VASP 6.6.1, with our DFT code for the band edges and the permittivity, and pydefect 0.10.1 for the correction", "known_error": "Hydrogen's levels were 0.07 eV from measured ones on average in eight semiconductors; formation energies were 0.5 eV off for Schottky and Frenkel pairs, nearly all in halides, and a like calculation of neutral oxygen vacancies was 0.8 eV off."}, "notes": ["H₂ is taken as no richer than at 1000 K and 1 bar, and all else is at 0 K. Steam and hydrogen's other gaseous compounds are counted only as solids at 0 K, so in a crystal that hydrogen reduces easily the true formation energy is higher."], "caution": "Some of these results are doubtful; see the notes after them.", "values": {"host_band_gap_eV": 0.68, "stable_charges": [1, -1], "further_charges_may_be_stable": true, "transition_levels": [{"charges": "+1/-1", "above_valence_band_eV": 0.58, "below_conduction_band_eV": 0.09}], "formation_energy_with_fermi_level_at_valence_band_top_eV": {"+1": 0.79, "-1": 1.96}, "formation_energy_with_fermi_level_in_mid_gap_eV": 1.13, "growth_for_these_energies": {"favours_the_defect": "most", "chemical_potentials_from_elements_at_0_K_eV": {"H": -0.71}, "in_equilibrium_with": ["H₂ gas at 1000 K and 1 bar"]}}, "structure": {"cell": {"a": 6.729, "b": 7.918, "c": 8.568, "alpha": 112.53, "beta": 102.53, "gamma": 101.03}, "sites": [["Ta", "2i", 0.2495, 0.0013, 0.4989], ["Te", "2i", 0.0315, 0.8773, 0.7069], ["Te", "2i", 0.1198, 0.3288, 0.6704], ["Te", "2i", 0.3836, 0.8568, 0.1916], ["Te", "2i", 0.4614, 0.7483, 0.5751], ["I", "2i", 0.2489, 0.4004, 0.0728]], "relaxed_in": "r²SCAN+rVV10", "starting_structure": "a calculated one from the Materials Project"}, "ground_state": {"method": "r²SCAN+rVV10", "program": "our DFT code", "energy_above_hull_meV_per_atom": 0, "magnetic_order": "none"}, "notes_on_the_results": {"notes": ["Charges from +1 to −1 were calculated, in a supercell of 48 atoms whose images lie 11.3 Å apart. There, at one mean-value k-point, away from Γ, VASP relaxed 14 defect structures with PBEsol, and then, with r²SCAN+rVV10, the best at each charge that the defect held. A relaxation stops, often at its first step in the second functional, once it is predicted to gain under 4 meV more in the first or 8 meV in the second, and that gain is counted. One that runs out of steps may have up to 50 meV left. The size correction (after Kumagai and Oba) uses a static permittivity of 10 to 39 by axis, from our DFT code's perturbation theory with r²SCAN. That functional gives this crystal a direct gap of only 0.50 eV, so the permittivity is a rough one, from a coarse k-mesh that avoids the points of high symmetry.", "Aligned by the mean electrostatic potential, HSE06's valence-band top lies 0.21 eV below r²SCAN+rVV10's, and its conduction-band bottom 0.03 eV above r²SCAN+rVV10's, whose gap is 0.44 eV with the supercell's settings. These values leave out spin–orbit coupling, which narrows the ground state's gap by 0.08 eV. Unless it is said below, a deep level stays put while those edges move, so its depth changes by that edge's shift.", "The level (+1/−1) is where those two charges cross, but the charge 0 may be stable between them, since the search for a trapped electron found only one that is spread over many atoms, whose depth this method can't give. The charge of −1 may not be stable at all, since the state at a charge of 0 may lie lower.", "At a charge of +1, it has 1 Te at 1.86 Å and 1 Ta at 1.91 Å. At a charge of −1, it has 1 Ta at 1.84 Å and 1 Te at 1.96 Å.", "These further numbers aren't settled. A state at a charge of 0 isn't counted, since a carrier might trap itself more deeply. If it is counted, then by r²SCAN+rVV10's own states, at +1, 0 and −1, the metastable (+1/0) lies 0.04 eV below the conduction-band bottom. A carrier in a wide orbital is counted from its band edge there, and moves with it from r²SCAN to HSE06. The energy of so spread an electron depends on the cell. At its one k-point, the perfect crystal's lowest empty level lies 0.16 eV above the conduction-band bottom.", "The level (+1/−1) lies so near the conduction-band bottom that the charge −1 may not be stable. Only its likeliest places were calculated, so a lower one may have been missed. Only the nearest neighbours are listed, so longer bonds may be left out.", "The remaining notes are on the crystal's structure and ground state.", "In r²SCAN+rVV10, a gap as narrow as this crystal's is often half the real one, or less."]}, "run_times": {"this_property": ["Our DFT code, r²SCAN single point (12 atoms, 36 k-points): 15 s on 4 vCPUs (AMD EPYC).", "Our DFT code, r²SCAN single point (12 atoms, 120 k-points): 14 s on 16 vCPUs (AMD EPYC).", "Our DFT code, r²SCAN single point with band energies, 3 runs (12 atoms, 72 k-points): from 12 s (bands at 30 k-points) to 35 s (bands at 204 k-points) on 16 vCPUs (AMD EPYC), summing to 64 s.", "Our DFT code, HSE06 single point with band energies (12 atoms, 48 k-points, bands at 5 k-points): 3.3 min on 32 vCPUs (AMD EPYC).", "Our DFT code, HSE06 single point (12 atoms, 48 k-points): 2.1 min on 32 vCPUs (AMD EPYC).", "Our DFT code, r²SCAN single point with band energies (12 atoms, 60 k-points, bands at 4 k-points): 28 s on 4 vCPUs (AMD EPYC).", "Our DFT code, r²SCAN DFPT permittivity and Born charges with their ground state (12 atoms, 36 k-points): 7.5 min on 16 vCPUs (AMD EPYC).", "Our DFT code, r²SCAN DFPT Γ-point phonons with their ground state (12 atoms, 36 k-points): 67 s on 16 vCPUs (AMD EPYC).", "pydefect, finite-size charge corrections, 19 runs: 2 to 4 s each on 4 vCPUs, summing to 66 s.", "Its runs, timed or not, include those on the perfect crystal, and any on an element, but not those behind its hull of competing phases."]}}